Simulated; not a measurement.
{"series": "Crystals in Fm-3m with 1 Al, 2 Pd and 1 X in the primitive cell: Hall coefficients", "what_changes": "the element X, and at times its site or the structure's type", "about": "These values are gathered from the members' own records, and the series may have further members that aren't given here. A pair of members is compared in the methods that have both. The methods disagree on it if two put it in opposite orders, each by more than any stated margin, and it's otherwise too close to tell if one is within that margin. Signs are counted likewise. A percentage is null where the mean size is within the margin. Agreement between methods doesn't show that they're right.", "quantities": [{"quantity": "the mean weak-field Hall coefficient at 295 K, for equal mean free paths, in 1e-10 m³/C", "methods_and_checks": ["Plane-wave PAW DFT, on perfect crystals at zero pressure, some of which may really be disordered, or stable only at another pressure or temperature. The main method is r²SCAN. Every method takes the main one's 0 K lattice. The transport is semiclassical, and the scattering isn't calculated: all states are assumed to have equal paths. The mean is a third of the Hall tensor's trace, and is negative for electrons. Our Hall coefficients missed their lab check, which was fixed beforehand for equal paths. In 15 nonmagnetic compounds at room temperature, two of them silicides and none an aluminide, the main method's differed from the measured ones by a median 59%, with one sign wrong, and 5 of 14 elements' signs were wrong too. For equal times the compounds' differed by 57%, with no sign wrong. With the phonons' own scattering they differed by 39%, with no sign wrong, in the 14 that gave a value. Most of the measurements are of films or were read off figures, and three doubtful ones were left out. Other studies of three of our worst misses, which we looked for only afterwards, differ from those used by up to tenfold and lie nearer to ours, so these figures may overstate our errors up to twofold."], "members": [{"member": "Pd2ScAl (Fm-3m)", "note": "In HSE06 the program warned of a possible lower state, with a gap or unpaired spins, though true metals can get that warning too. None was searched for. Its lattice has imaginary harmonic phonons at 295 K in PBEsol, of up to 1.9i meV. Whether the real crystal keeps this structure wasn't calculated. In PBEsol the program warned that its phonons hadn't converged with their meshes.", "r²SCAN": 1.36, "PBEsol": 1.46, "LAK": 1.28, "HSE06": 1.21, "r²SCAN with spin–orbit coupling": 1.19}, {"member": "Pd2ZrAl (Fm-3m)", "note": "Its lattice has imaginary harmonic phonons at 295 K in r²SCAN, PBEsol and RPBE, of up to 6.4i meV. Whether the real crystal keeps this structure wasn't calculated. In r²SCAN, PBEsol and RPBE the program warned that its phonons hadn't converged with their meshes. In r²SCAN its bands' parts of the mean Hall coefficient for equal paths nearly cancel, so unequal scattering could change even its sign.", "r²SCAN": 0.064, "PBEsol": 0.101, "LAK": 0.05, "HSE06": 0.019, "r²SCAN with spin–orbit coupling": 0.019}, {"member": "Pd2HfAl (Fm-3m)", "note": "Its lattice has imaginary harmonic phonons at 295 K in r²SCAN, PBEsol and RPBE, of up to 4.5i meV. Whether the real crystal keeps this structure wasn't calculated. In r²SCAN its bands' parts of the mean Hall coefficient for equal paths nearly cancel, so unequal scattering could change even its sign.", "r²SCAN": 0.123, "PBEsol": 0.137, "LAK": 0.13, "HSE06": 0.097, "r²SCAN with spin–orbit coupling": -0.027}], "agreement": {"margin": 0.05, "all methods": {"on_each_member's_sign": {"agree": 1, "disagree": 0, "too_close_to_tell": 2}, "on_each_pair's_order": {"agree": 2, "disagree": 0, "too_close_to_tell": 1}}, "PBEsol against r²SCAN": {"on_each_member's_sign": {"agree": 3, "disagree": 0}, "on_each_pair's_order": {"agree": 2, "disagree": 0, "too_close_to_tell": 1}, "mean_difference": 0.0503, "mean_absolute_difference_as_percent_of_the_mean_size": 9.8, "mean_absolute_difference_in_changes_between_members_as_percent_of_their_mean_size": 6.6}, "LAK against r²SCAN": {"on_each_member's_sign": {"agree": 2, "disagree": 0, "too_close_to_tell": 1}, "on_each_pair's_order": {"agree": 3, "disagree": 0}, "mean_difference": -0.029, "mean_absolute_difference_as_percent_of_the_mean_size": 6.5, "mean_absolute_difference_in_changes_between_members_as_percent_of_their_mean_size": 6.7}, "HSE06 against r²SCAN": {"on_each_member's_sign": {"agree": 2, "disagree": 0, "too_close_to_tell": 1}, "on_each_pair's_order": {"agree": 3, "disagree": 0}, "mean_difference": -0.0737, "mean_absolute_difference_as_percent_of_the_mean_size": 14.3, "mean_absolute_difference_in_changes_between_members_as_percent_of_their_mean_size": 9.6}, "r²SCAN with spin–orbit coupling against r²SCAN": {"on_each_member's_sign": {"agree": 1, "disagree": 0, "too_close_to_tell": 2}, "on_each_pair's_order": {"agree": 2, "disagree": 0, "too_close_to_tell": 1}, "mean_difference": -0.122, "mean_absolute_difference_as_percent_of_the_mean_size": 23.6, "mean_absolute_difference_in_changes_between_members_as_percent_of_their_mean_size": 9.6}}}, {"quantity": "the mean weak-field Hall coefficient at 295 K, for equal relaxation times, in 1e-10 m³/C", "methods_and_checks": ["Plane-wave PAW DFT, on perfect crystals at zero pressure, some of which may really be disordered, or stable only at another pressure or temperature. The main method is r²SCAN. Every method takes the main one's 0 K lattice. The transport is semiclassical, and the scattering isn't calculated: all states are assumed to have equal times. The mean is a third of the Hall tensor's trace, and is negative for electrons. Our Hall coefficients missed their lab check, which was fixed beforehand for equal paths. In 15 nonmagnetic compounds at room temperature, two of them silicides and none an aluminide, the main method's differed from the measured ones by a median 59%, with one sign wrong, and 5 of 14 elements' signs were wrong too. For equal times the compounds' differed by 57%, with no sign wrong. With the phonons' own scattering they differed by 39%, with no sign wrong, in the 14 that gave a value. Most of the measurements are of films or were read off figures, and three doubtful ones were left out. Other studies of three of our worst misses, which we looked for only afterwards, differ from those used by up to tenfold and lie nearer to ours, so these figures may overstate our errors up to twofold."], "members": [{"member": "Pd2ScAl (Fm-3m)", "note": "In HSE06 the program warned of a possible lower state, with a gap or unpaired spins, though true metals can get that warning too. None was searched for. Its lattice has imaginary harmonic phonons at 295 K in PBEsol, of up to 1.9i meV. Whether the real crystal keeps this structure wasn't calculated. In PBEsol the program warned that its phonons hadn't converged with their meshes.", "r²SCAN": 0.637, "PBEsol": 0.653, "LAK": 0.659, "HSE06": 0.533, "r²SCAN with spin–orbit coupling": 0.572}, {"member": "Pd2ZrAl (Fm-3m)", "note": "Its lattice has imaginary harmonic phonons at 295 K in r²SCAN, PBEsol and RPBE, of up to 6.4i meV. Whether the real crystal keeps this structure wasn't calculated. In r²SCAN, PBEsol and RPBE the program warned that its phonons hadn't converged with their meshes. In r²SCAN its bands' parts of the mean Hall coefficient for equal paths nearly cancel, so unequal scattering could change even its sign.", "r²SCAN": 0.307, "PBEsol": 0.357, "LAK": 0.323, "HSE06": 0.364, "r²SCAN with spin–orbit coupling": 0.286}, {"member": "Pd2HfAl (Fm-3m)", "note": "Its lattice has imaginary harmonic phonons at 295 K in r²SCAN, PBEsol and RPBE, of up to 4.5i meV. Whether the real crystal keeps this structure wasn't calculated. In r²SCAN its bands' parts of the mean Hall coefficient for equal paths nearly cancel, so unequal scattering could change even its sign.", "r²SCAN": 0.329, "PBEsol": 0.32, "LAK": 0.672, "HSE06": 0.532, "r²SCAN with spin–orbit coupling": 0.0}], "agreement": {"margin": 0.05, "all methods": {"on_each_member's_sign": {"agree": 2, "disagree": 0, "too_close_to_tell": 1}, "on_each_pair's_order": {"agree": 1, "disagree": 1, "too_close_to_tell": 1}}, "PBEsol against r²SCAN": {"on_each_member's_sign": {"agree": 3, "disagree": 0}, "on_each_pair's_order": {"agree": 2, "disagree": 0, "too_close_to_tell": 1}, "mean_difference": 0.019, "mean_absolute_difference_as_percent_of_the_mean_size": 5.9, "mean_absolute_difference_in_changes_between_members_as_percent_of_their_mean_size": 17.9}, "LAK against r²SCAN": {"on_each_member's_sign": {"agree": 3, "disagree": 0}, "on_each_pair's_order": {"agree": 1, "disagree": 0, "too_close_to_tell": 2}, "mean_difference": 0.127, "mean_absolute_difference_as_percent_of_the_mean_size": 29.9, "mean_absolute_difference_in_changes_between_members_as_percent_of_their_mean_size": 99.1}, "HSE06 against r²SCAN": {"on_each_member's_sign": {"agree": 3, "disagree": 0}, "on_each_pair's_order": {"agree": 1, "disagree": 0, "too_close_to_tell": 2}, "mean_difference": 0.052, "mean_absolute_difference_as_percent_of_the_mean_size": 28.6, "mean_absolute_difference_in_changes_between_members_as_percent_of_their_mean_size": 93.0}, "r²SCAN with spin–orbit coupling against r²SCAN": {"on_each_member's_sign": {"agree": 2, "disagree": 0, "too_close_to_tell": 1}, "on_each_pair's_order": {"agree": 2, "disagree": 0, "too_close_to_tell": 1}, "mean_difference": -0.138, "mean_absolute_difference_as_percent_of_the_mean_size": 32.6, "mean_absolute_difference_in_changes_between_members_as_percent_of_their_mean_size": 93.3}}}, {"quantity": "the transverse magnetoresistance at 295 K, in 10 T and for a path of 10 nm, in %", "methods_and_checks": ["Plane-wave PAW DFT, on perfect crystals at zero pressure, some of which may really be disordered, or stable only at another pressure or temperature. The main method is r²SCAN. Every method takes the main one's 0 K lattice. The transport is semiclassical, and the scattering isn't calculated: all states are assumed to have equal paths. It's a mean over three axes at right angles, and has no lab check."], "members": [{"member": "Pd2ScAl (Fm-3m)", "note": "In HSE06 the program warned of a possible lower state, with a gap or unpaired spins, though true metals can get that warning too. None was searched for. Its lattice has imaginary harmonic phonons at 295 K in PBEsol, of up to 1.9i meV. Whether the real crystal keeps this structure wasn't calculated. In PBEsol the program warned that its phonons hadn't converged with their meshes.", "r²SCAN": 0.88, "PBEsol": 0.9, "LAK": 0.85, "HSE06": 0.86, "r²SCAN with spin–orbit coupling": 0.72}, {"member": "Pd2ZrAl (Fm-3m)", "note": "Its lattice has imaginary harmonic phonons at 295 K in r²SCAN, PBEsol and RPBE, of up to 6.4i meV. Whether the real crystal keeps this structure wasn't calculated. In r²SCAN, PBEsol and RPBE the program warned that its phonons hadn't converged with their meshes.", "r²SCAN": 1.5, "PBEsol": 1.5, "LAK": 1.5, "HSE06": 1.5, "r²SCAN with spin–orbit coupling": 1.3}, {"member": "Pd2HfAl (Fm-3m)", "note": "Its lattice has imaginary harmonic phonons at 295 K in r²SCAN, PBEsol and RPBE, of up to 4.5i meV. Whether the real crystal keeps this structure wasn't calculated.", "r²SCAN": 1.3, "PBEsol": 1.3, "LAK": 1.4, "HSE06": 1.4, "r²SCAN with spin–orbit coupling": 1.1}], "agreement": {"margin": 0.01, "all methods": {"on_each_member's_sign": {"agree": 3, "disagree": 0}, "on_each_pair's_order": {"agree": 3, "disagree": 0}}, "PBEsol against r²SCAN": {"on_each_member's_sign": {"agree": 3, "disagree": 0}, "on_each_pair's_order": {"agree": 3, "disagree": 0}, "mean_difference": 0.00667, "mean_absolute_difference_as_percent_of_the_mean_size": 0.5, "mean_absolute_difference_in_changes_between_members_as_percent_of_their_mean_size": 3.2}, "LAK against r²SCAN": {"on_each_member's_sign": {"agree": 3, "disagree": 0}, "on_each_pair's_order": {"agree": 3, "disagree": 0}, "mean_difference": 0.0233, "mean_absolute_difference_as_percent_of_the_mean_size": 3.5, "mean_absolute_difference_in_changes_between_members_as_percent_of_their_mean_size": 21.0}, "HSE06 against r²SCAN": {"on_each_member's_sign": {"agree": 3, "disagree": 0}, "on_each_pair's_order": {"agree": 3, "disagree": 0}, "mean_difference": 0.0267, "mean_absolute_difference_as_percent_of_the_mean_size": 3.3, "mean_absolute_difference_in_changes_between_members_as_percent_of_their_mean_size": 19.4}, "r²SCAN with spin–orbit coupling against r²SCAN": {"on_each_member's_sign": {"agree": 3, "disagree": 0}, "on_each_pair's_order": {"agree": 3, "disagree": 0}, "mean_difference": -0.187, "mean_absolute_difference_as_percent_of_the_mean_size": 15.2, "mean_absolute_difference_in_changes_between_members_as_percent_of_their_mean_size": 6.5}}}]}